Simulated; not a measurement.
{"formula": "UPt2Si2", "space_group": "C2/m", "property": "electric field gradients and quadrupole couplings", "method": {"name": "r²SCAN", "program": "dft", "known_error": "These runs use the DFT code's usual PAW data, as the ground state did."}, "notes": ["The gradients are for atoms at rest. Vzz is the tensor's principal value of largest size.", "Spin–orbit coupling is left out, which can move the gradients at and beside U and Pt. In our tests it moved some heavy elements' by next to nothing, and Bi's in Bi₂Se₃ by over half.", "We haven't compared a gradient at Pt with measurement, so the known error doesn't cover it.", "The remaining notes are on the crystal's structure and ground state.", "A partly filled 5f shell has several states in r²SCAN, and a calculation can end in one that is up to 0.1 eV per atom above the lowest, with another gap and another ranking of the magnetic orders. In our tests, r²SCAN's volumes for metals with moments on uranium ran from 4% too small to 7% too large. An order of the 5f electrons can distort a crystal far more here than it really does: in our tests it strained a cubic one by 3.5%.", "DFT can miss strong correlation in the 5f bands of uranium, so the real states at the Fermi level may be quite different.", "r²SCAN can give a metal moments that are too large, or that the real one lacks, and can choose the wrong order."], "caution": "Some of these results are doubtful; see the notes after them.", "values": {"sites": {"U": {"Vzz_1e21_V_per_m2": null}, "Pt": {"Vzz_1e21_V_per_m2": -9.06, "asymmetry": 0.56}, "Si": {"Vzz_1e21_V_per_m2": -1.22, "asymmetry": 0.5}}}, "structure": {"cell": {"a": 6.275, "b": 5.598, "c": 5.839, "beta": 121.79}, "sites": [["U", "2a", 0, 0, 0], ["Pt", "4h", 0, 0.2501, 0.5], ["Si", "4i", 0.3802, 0, 0.7632]], "relaxed_in": "r²SCAN", "starting_structure": "a calculated one from the Materials Project"}, "ground_state": {"method": "r²SCAN", "program": "dft", "energy_above_hull_meV_per_atom": 98, "magnetic_order": "antiferromagnetic"}, "notes_on_the_results": {"notes": ["In 10²¹ V/m², Vzz comes out as +20.6 (asymmetry 0.07) at U. That isn't given as a value, since the f shell may be partly filled, and this calculation can't be relied on for which of its orbitals are filled.", "By Löwdin's projections in the DFT code, Pt's d orbitals hold 8.93 electrons, and dxy + dx²−y² − (dxz + dyz)/2 − dz² is +0.01, with z along the axis of Vzz. These counts move charge from anions to cations, so they compare only between sites with like neighbours, and to about 0.03 electron. A positive imbalance makes Vzz more positive, but uneven p orbitals, which aren't counted, often outweigh it.", "The gradient at Pt is what is left of large parts that cancel.", "At Si, a coarser mesh of k-points may change the gradient by up to a quarter, or by 0.04 × 10²¹ V/m² where it is small.", "The gradients are those of the magnetic state, whose order, uneven filling of the orbitals or slight distortion can give a site a gradient or an asymmetry that the structure's symmetry forbids. Where it makes a site's atoms differ, the largest is given. Vzz runs from −9.06 to −8.67 at Pt.", "The remaining notes are on the crystal's structure and ground state.", "The crystal's structure is within 0.1 Å of space group Fmmm.", "The crystal's relaxation began in space group I4/mmm with 5 atoms in the primitive cell, and didn't keep that symmetry.", "The crystal lies 98 meV per atom above another structure of this formula, one built by analogy with a form of LaPt₂Ge₂, in space group P2_1/c.", "Another structure of this formula, a measured one (COD 1539520) in space group P4/nmm, lies 95 meV per atom below the crystal.", "The ground state's moments on uranium are the spins alone, without the orbital moments that spin–orbit coupling brings. The real moments on uranium, and their order, may be quite different, and in many such metals they vanish.", "Spin–orbit coupling takes the ground state's density of states at the Fermi level from 0.49 to 0.61 per eV per atom."]}, "run_times": {"this_property": ["r²SCAN single point with electric field gradients (20 atoms, 616 k-points, spin-polarised): 13 min on 16 vCPUs (Intel Xeon).", "r²SCAN single point with electric field gradients on a coarser k-mesh as a check (20 atoms, 270 k-points, spin-polarised): 3.3 min on 16 vCPUs (Intel Xeon).", "r²SCAN single point (20 atoms, 432 k-points, spin-polarised): 9.1 min on 16 vCPUs (AMD EPYC).", "Together these used 6.7 vCPU-hours."]}}